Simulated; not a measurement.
{"formula": "ZnAu2(SO4)4", "space_group": "Fdd2", "property": "Mössbauer parameters", "of": {"nucleus": "197Au"}, "method": {"name": "r²SCAN", "program": "dft", "known_error": "Those of linear gold(I) were 11 to 38% too small, and those of square-planar gold(III) up to 1.9 mm/s off, most of all where the measured one is near zero."}, "notes": ["Spin–orbit coupling is left out, which can move the gradients at and beside Au. In our tests it moved some heavy elements' by next to nothing, and Bi's in Bi₂Se₃ by over half.", "Where the asymmetry is near 1, the signs and Vzz's axis say little.", "The remaining notes are on the crystal's structure and ground state.", "The gap of an oxide of Zn, Cd, In or tetravalent Sn in r²SCAN is often half the real one."], "structure": {"cell": {"a": 14.505, "b": 16.762, "c": 10.356}, "sites": [["Zn", "8a", 0, 0, -0.002], ["Au", "16b", 0.0928, 0.1229, 0.5503], ["S", "16b", 0.0554, 0.1277, 0.2598], ["S", "16b", 0.1145, 0.3794, 0.0952], ["O", "16b", 0.0305, 0.3252, 0.0723], ["O", "16b", 0.0319, 0.3234, 0.7772], ["O", "16b", 0.0508, 0.0746, 0.1503], ["O", "16b", 0.0592, 0.075, 0.8675], ["O", "16b", 0.0649, 0.0736, 0.3773], ["O", "16b", 0.0975, 0.44, 0.189], ["O", "16b", 0.1204, 0.1744, 0.7183], ["O", "16b", 0.1213, 0.4359, 0.5063]], "relaxed_in": "r²SCAN", "starting_structure": "a guess, made by putting other elements into another crystal's structure, and relaxing or resizing it with learned potentials"}, "values": {"sites": {"Au": {"isomer_shift_mm_per_s": null, "quadrupole_splitting_mm_per_s": -0.69, "Vzz_1e21_V_per_m2": -5.83, "asymmetry": 0.85, "Vzz_axis": "at 35° to its shortest bond (to O)"}}}, "ground_state": {"method": "r²SCAN", "program": "dft", "energy_above_hull_meV_per_atom": 0, "magnetic_order": "none"}, "notes_on_the_results": {"notes": ["The parameters are for atoms at rest. Velocities are for the γ ray of 77.3 keV. The splitting has the sign of eQVzz, for the ground level's tabulated quadrupole moment Q of +547 mb (Stone, IAEA, INDC(NDS)-0833, 2021).", "At Au the isomer shift comes out as −0.19 mm/s.", "By Löwdin's projections in the DFT code, Au's d orbitals hold 9.00 electrons, and dxy + dx²−y² − (dxz + dyz)/2 − dz² is +0.39, with z along the axis of Vzz. These counts move charge from anions to cations, so they compare only between sites with like neighbours, and to about 0.03 electron. A positive imbalance makes Vzz more positive, but uneven p orbitals, which aren't counted, often outweigh it.", "The isomer shift is against a source in Pt, from the density at the nucleus by a straight line that is fitted to the measured shifts of 12 sites. It misses those by nearly a fifth of their range, so the shift isn't given as a value."]}, "run_times": {"this_property": ["r²SCAN single point with electric field gradients (46 atoms, 75 k-points): 98 s on 4 vCPUs (Intel Xeon).", "r²SCAN single point (46 atoms, 75 k-points): 43 s on 16 vCPUs (AMD EPYC).", "Together these used 18 vCPU-minutes."]}}